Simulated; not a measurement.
{"formula": "MnSc2VO6", "space_group": "P1", "property": "magnetic ground state among collinear orders", "method": {"name": "r²SCAN+U (U = 1.7 eV on Mn and 1 eV on V)", "program": "dft", "known_error": "On oxides and halides with a U in our tests, it told rightly whether a magnet has a net moment or is an antiferromagnet in 158 of 184, missed measured ordered moments by 0.3 μB on average, and gave an order to 10 of 11 that really have none. Its competing phases and elements may have used one too. Put on one zero, their energies agreed within 0.13 meV per atom in nine of ten, but about one magnetic run in fifty ended in another state."}, "notes": ["The moments are spins alone, and a site's is that within a sphere whose radius is about 0.4 of its atom's shortest bond.", "A label such as O5 counts that element's sites, in the structure's order.", "In our tests on oxides, the gap in r²SCAN with a U missed measured ones by 0.5 eV on average, and was about as often too wide as too narrow."], "caution": "Some of these results are doubtful; see the notes after them.", "values": {"magnetic_order": "antiferromagnetic", "kind_of_order_is_decided_in_this_method": true, "net_moment_μB_per_formula_unit": 0.0, "site_moments_μB": {"Mn": [4.06, -4.06], "V": [0.82, -0.82], "O5": [0.04, -0.04], "O6": [0.03, -0.03]}, "list_of_orders": [{"order": "the ground state's order (spins opposed in none of the Mn–V pairs at 3.69 Å, all at 3.72 Å, none at 3.77 Å, half at 3.92 Å and none at 3.95 Å)", "energy_meV_per_magnetic_atom": -3.3}, {"order": "spins opposed in none of the Mn–V pairs at 3.69 Å, all at 3.72 Å, all at 3.77 Å, half at 3.92 Å and all at 3.95 Å", "energy_meV_per_magnetic_atom": -2.0}, {"order": "spins opposed in none of the Mn–V pairs at 3.69 Å, half at 3.72 Å, none at 3.77 Å, 1/4 at 3.92 Å and none at 3.95 Å", "energy_meV_per_magnetic_atom": -1.6}, {"order": "spins opposed in all of the Mn–V pairs at 3.69 Å, none at 3.72 Å, all at 3.77 Å, half at 3.92 Å and none at 3.95 Å", "energy_meV_per_magnetic_atom": -0.1}, {"order": "parallel spins", "energy_meV_per_magnetic_atom": 0}, {"order": "Mn opposed to V (spins opposed in all of the Mn–V pairs at 3.69 Å, all at 3.72 Å, all at 3.77 Å, all at 3.92 Å and all at 3.95 Å)", "energy_meV_per_magnetic_atom": 17.6}]}, "structure": {"cell": {"a": 5.204, "b": 5.241, "c": 5.567, "alpha": 61.95, "beta": 62.65, "gamma": 60.47}, "sites": [["Mn", "1a", 0, 0, 0], ["Sc", "1a", 0.2139, 0.2097, 0.3533], ["Sc", "1a", 0.7119, 0.7239, 0.8461], ["V", "1a", 0.5074, 0.5161, 0.4639], ["O", "1a", 0.1297, 0.788, 0.6538], ["O", "1a", 0.3194, 0.6021, 0.1805], ["O", "1a", 0.4046, 0.1402, 0.659], ["O", "1a", 0.5982, 0.9034, 0.1695], ["O", "1a", 0.7659, 0.4277, 0.6476], ["O", "1a", 0.8923, 0.3235, 0.1731]], "relaxed_in": "r²SCAN+U (U = 1.7 eV on Mn and 1 eV on V)", "starting_structure": "a calculated one from the Alexandria database"}, "ground_state": {"method": "r²SCAN+U", "program": "dft", "energy_above_hull_meV_per_atom": 46}, "notes_on_the_results": {"notes": ["By their coarse meshes of k-points, the list's energies can be several meV off.", "Spins are parallel out to 3.68 Å, and opposed in all of the Mn–V pairs at 3.72 Å and in none at 3.77 Å. The spins form alternating (110) layers, 3.8 Å apart.", "This is the lowest state found from 18 collinear starts. The list's distances and energies, per Mn or V atom, are from rougher runs with fewer k-points, on the structure relaxed from parallel spins. With the two compared states relaxed and with the full k-points, this state lies 3.6 meV per Mn or V atom below parallel spins. The list leaves out further states, from +1.8 up.", "The electrons with a U may settle in several states, and this is the lowest that a search found in this cell."]}}